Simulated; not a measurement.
{"formula": "Mg10Ag3Ga3", "space_group": "P-62m", "property": "orbital make-up of the electronic states", "method": {"name": "r²SCAN, with Löwdin's projections of the states", "program": "our DFT code", "known_error": "In our tests on 61 crystals, our DFT code and VASP agreed within 0.05 eV on a centre and 1 point on a share nine times in ten, but another choice of orbitals often changes a share by 10 to 60% of itself, and typically moves a centre by 0.1 eV, or by 0.3 for an early metal's d and 0.7 for a metal's p."}, "notes": ["Our DFT code projects the states on free atoms' orbitals, made orthogonal by Löwdin's method, and our own script averages over energy, so counts and shares are approximate.", "A shell's centre is the mean energy of the middle 80% of its filled states, over all its element's atoms, and its marks are the means around their 10% and 90% points. Its count includes its share of the bonds, so a formally empty shell has one too.", "Energies are from the Fermi level, and states are counted down to −12 eV, or −17 for Ga 4s and Ga 4p. A shell may have gaps between its marks, so its centre is a mean and needn't be a level. Weight in a distant band can pull a mark far out, and the centre too.", "Densities of states are of both spins, and are converged to about 5%, except beside narrow peaks and in dips. Those at the Fermi level are averaged over about 0.1 eV, so beside a steep edge they take in its tail."], "caution": "Some of these results are doubtful; see the notes after them.", "structure": {"cell": {"a": 8.046, "c": 5.653}, "sites": [["Mg", "3f", 0.2439, 0, 0], ["Mg", "3g", 0.742, 0, 0.5], ["Mg", "4h", "1/3", "2/3", 0.253], ["Ag", "3f", 0.6019, 0, 0], ["Ga", "3g", 0.3907, 0, 0.5]], "relaxed_in": "r²SCAN", "starting_structure": "a calculated one from the Alexandria database"}, "values": {"filled_shells": {"Ag 4d": {"electrons_per_atom": 9.9, "centre_eV": -5.56, "lower_mark_eV": -5.9, "upper_mark_eV": -5.1}, "Ga 4s": {"electrons_per_atom": 1.7, "centre_eV": -6.33, "lower_mark_eV": -8.3, "upper_mark_eV": -2.3}, "Ga 4p": {"electrons_per_atom": 3.7, "centre_eV": -2.48, "lower_mark_eV": -5.4, "upper_mark_eV": -0.5}}, "states_at_the_fermi_level_per_eV_per_atom": 0.24, "mean_states_per_eV_per_atom_in_ranges_from_the_fermi_level": {"−1.5 to 0 eV": 0.33, "−0.3 to 0 eV": 0.27, "0 to 0.3 eV": 0.26, "0 to 1.5 eV": 0.32}, "shares_at_the_fermi_level_percent": {"Ga 4p": 42, "Ga 4s": 4, "Ag 4d": 2, "the rest": 53}, "states_at_the_fermi_level_per_eV_per_atom_of_its_element": {"Ag 4d": 0.021, "Ga 4s": 0.047, "Ga 4p": 0.54}}, "ground_state": {"method": "r²SCAN", "program": "our DFT code", "energy_above_hull_meV_per_atom": 22, "magnetic_order": "none"}, "notes_on_the_results": {"notes": ["Within 1.5 eV of the Fermi level the density of states, per eV and atom and averaged over about 0.1 eV, is highest (0.47) at −1.20 eV. Within 1.5 eV of the Fermi level it is lowest (0.23) at +0.05 eV.", "The rest of the states lies in shells that aren't named, such as most elements' outer s, or in no orbital, as between the atoms. At the Fermi level it is so large that the named shells are a poor description. Most metals' empty p shells aren't projected on, so their neighbours' counts and shares take in part of that weight."]}, "run_times": {"this_property": ["Our DFT code, r²SCAN single point with density of states (16 atoms, 175 k-points, 1,200-point k-mesh for the density of states): 36 s on 16 vCPUs (AMD EPYC)."]}}